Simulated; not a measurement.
{"property": "capture of carriers at a defect's level", "host": "wurtzite AlN", "formula": "AlN", "space_group": "P6_3mc", "defect": "Mg on a site of Al next to an interstitial H", "symbol": "Mg_Al–H_i", "level": "(0/-1)", "series": ["Capture at the levels of Mg_Al–H_i in wurtzite AlN", "Capture at the (0/-1) level of Mg_Al in wurtzite AlN, alone and with a neighbouring defect", "Capture at the (0/-1) level of H_i in wurtzite AlN, alone and with a neighbouring defect"], "method": "Every value is calculated by DFT, and not measured, in our plane-wave PAW DFT code. Each is under its method's name: the screened hybrid HSE06; DD-r²SCAN, which is r²SCAN with a share of 1/ε∞ = 0.236 of unscreened exact exchange; the middle-range hybrid HISS; or plain r²SCAN, whose gap is too narrow. The cell has 160 sites, on r²SCAN's lattice, with one mean-value k-point and smooth cutoffs centred on 480 eV (HSE06 and HISS) and 510 eV (DD-r²SCAN and r²SCAN). Each charge's start came from a search of many sites, shapes and spins in r²SCAN and HSE06, on an earlier build. HSE06 relaxed those starts. To find two states that a downhill path joins, one charge's structure is then given the other charge and relaxed. Each method relaxed both states at those spins, and followed each along the line through the minima, with closed shells kept unpolarised. Lower electronic states were searched for at both minima's structures, and not at the other points. The points take a looser SCF tolerance than the default, which moved a test's energy by under 0.2 meV. Where the carrier leaves its orbital on the defect, the difference of the two curves is extended as a straight line. Levels have Kumagai and Oba's correction (Phys. Rev. B 89, 195205), and count from that method's own band edges. The ions beyond the cell are added, as a second vibration that a point charge displaces, to the relaxation energies, Huang–Rhys factors, light, barriers and cross-sections. Cross-sections follow Alkauskas, Yan and Van de Walle (Phys. Rev. B 90, 075202), on each method's anharmonic curves. All take HSE06's electron–phonon coupling with the bands within 26 meV of the edge, uncorrected for the cell's charge, and a point charge's Sommerfeld factor at HSE06's harmonic mean mass. That analysis is by our own code. There is no spin–orbit coupling, dispersion term, vibrational entropy or narrowing of the gap by vibrations.", "lab_check": {"result": "This kind missed most of the marks that were set before it was compared with measurements. Only its levels passed. The figures are HSE06's, mostly for Si, Ge and GaN, and no gate oxide or silicon nitride was checked.", "levels": "Passed in HSE06 and DD-r²SCAN, and missed in the other two. 55 of 57 were found, and missed by 0.13 eV on average (10% of the gap), and by up to 0.67. DD-r²SCAN's missed by 0.13, HISS's by 0.18 and r²SCAN's by 0.28. Differences within a host missed by 0.14 eV, which is 90% of their mean size, though those over 0.2 eV had the right sign in 93% of pairs. The only three in oxides (Ga₂O₃ and ZnO) were all about 0.4 eV too shallow (34 to 71% of their depth). HSE06's gaps of GaN and AlN are 8% too narrow, and the other hybrids' 5 to 16% too wide. Oxides' gaps may be further off.", "relaxation_energies": "Missed. 20 were too large by 0.17 eV on average (53% of the measured mean), as an offset and not a factor, and the other hybrids' were larger still. In GaN about 0.07 eV of that comes from how the measured ones are defined. Changes within a host were good to 28%, and those over 0.1 eV had the right sign in 96% of pairs. Ten phonon energies were 37% too low, largely as they leave out the ions beyond the cell.", "light": "Missed. All 16 energies were too low, by 0.45 eV on average (17%; DD-r²SCAN's missed by 12% and HISS's by 11%) and by up to 1.3 in ZnO, though changes over 0.2 eV within a host all had the right sign. Ten widths in GaN were within 11% on average, but their order was unreliable.", "cross_sections": "Missed badly. 30 of 44 got a value. The 16 that release under three times their relaxation energy were off by a median factor of 10, and by up to 10⁵. The other 14 were off by a median factor of about 6,000, and by up to 10¹⁰ or more, nearly all too low, as were all 7 at attractive centres.", "barriers": "Missed. The cross-sections' own had a value for only 11, which missed by 0.02 eV on average, or as much as their size. Of the 16 classical barriers on the curves, 8 were under 0.1 eV, and the rest were 0.12 to 2.3 eV. So a high barrier or a small cross-section here doesn't show that the real capture is slow."}, "known_error": "A random sample, of 69 levels of 25 defects, was repeated in HSE06 in a cell about twice as large, at one k-point. In gaps over 2 eV the levels moved by 0.3% of the gap on average, the relaxation energies by 1.5% of their mean and the barriers by 5% of theirs. In narrower gaps those were 1.3%, 7% and 27%, the last mostly in a few cases. Cross-sections typically moved under twofold, but at worst by over 10⁵ (in Ge). By the later, fuller set of those repeats, about one in nine distances between the minima, and one in seven Huang–Rhys factors, moved by 10% or more. Searching 26 crossings in all coordinates changed their barriers by about 20% of their mean, and lowered 5 by over 0.1 eV. In a small cell, VASP's HSE06 repeated 172 sums of the two relaxation energies to 0.3% of their mean in the wider gaps, and to 0.5% in the narrower. In one more it ended in another electronic state, and was 55% higher. A barrier that rests on an extended curve is rough. Searching 61 defects again, with three times the random moves, found a lower state at 7 of their 183 stable charges (4%).", "definitions": "Q is the mass-weighted distance along the straight line from the higher charge's minimum (x = 0) to the lower's (x = 1). A charge's relaxation energy is its energy at the other's structure above its own minimum. Its phonon energy is from the cell's curvature along Q about that minimum, and its Huang–Rhys factor counts the phonons in its relaxation. A barrier on the curves is the least classical energy at which the two states meet, with the carrier at its band's edge. Tunnelling or a crossing off the line can make a real activation energy far lower, and a repulsive centre's field adds to it. Marcus's is (released − λ)²/4λ, for the mean relaxation energy λ, where the two are within twofold. A capture is inverted if it releases more than the final charge's relaxation energy. Light's energies are vertical ones, between the level and that band's edge. They're given where they lie in the gap and both charges keep the carrier on the defect, and don't show that it glows. A width is at half height, for a Gaussian. It takes one vibration along the line for all those in the cell, and so is narrower than they would give wherever soft and stiff ones both take part. A cross-section is for direct capture by many phonons alone, into one final structure, and is the coefficient over √(3kT/m), with the density-of-states mass. It leaves out capture through excited or hydrogen-like states, other vibrations, Auger capture and light, so a real one can be far larger. The carrier is taken to be in its band, though many oxides trap holes by themselves. A host's atom between the sites, with an empty site beside it, has sometimes just swung aside by about 1 Å, with its bonds whole. A small v is a vacancy.", "notes_with_values_in_HSE06_unless_they_name_another_method": ["Some of these results are doubtful; see the notes after them."], "band_gap_eV": {"HSE06": 5.59, "DD-r²SCAN": 6.65, "HISS": 6.62, "r²SCAN": 4.91}, "level_above_valence_band_eV": {"HSE06": 5.14, "DD-r²SCAN": 5.63, "HISS": 5.78, "r²SCAN": 4.42}, "distance_between_the_minima_u½Å": {"HSE06": 1.63, "DD-r²SCAN": 1.61, "HISS": 1.6, "r²SCAN": 1.67}, "longest_move_of_an_atom_Å": {"HSE06": 0.76, "DD-r²SCAN": 0.77, "HISS": 0.76, "r²SCAN": 0.8}, "part_of_each_relaxation_energy_from_ions_beyond_the_cell_eV": 0.2, "states": [{"charge": 0, "net_spin_μB": 0, "structure_in_HSE06": "One Mg lies on a 4-fold site of Al, with 4 N at 2.00 to 2.14 Å. One H lies between the sites, with 1 N at 1.03 Å. Those two atoms are 3.17 Å apart.", "relaxation_energy_eV": {"HSE06": 3.77, "DD-r²SCAN": 3.94, "HISS": 4.19, "r²SCAN": 3.54}, "phonon_energy_meV": {"HSE06": 196, "DD-r²SCAN": 203, "HISS": 208, "r²SCAN": 195}, "Huang_Rhys_factor": {"HSE06": 20.0, "DD-r²SCAN": 20.0, "HISS": 21.0, "r²SCAN": 19.0}}, {"charge": -1, "net_spin_μB": 1, "structure_in_HSE06": "One Mg lies on a 4-fold site of Al, with 4 N at 2.01 to 2.05 Å. One H lies between the sites, with 3 N at 1.84 to 2.16 Å and 3 Al at 1.89 to 2.01 Å. Those two atoms are 3.85 Å apart.", "relaxation_is_a_rough_one_from_an_extended_curve_in": "HSE06, DD-r²SCAN, HISS and r²SCAN", "relaxation_energy_eV": {"HSE06": 2.1, "DD-r²SCAN": 1.99, "HISS": 1.96, "r²SCAN": 2.17}, "phonon_energy_meV": {"HSE06": 74, "DD-r²SCAN": 76, "HISS": 77, "r²SCAN": 72}, "Huang_Rhys_factor": {"HSE06": 28.0, "DD-r²SCAN": 25.0, "HISS": 25.0, "r²SCAN": 29.0}}], "electron_capture": {"reaction": "Mg_Al–H_i(0) + e⁻ → Mg_Al–H_i(-1)", "centre": "neutral", "energy_released_eV": {"HSE06": 0.45, "DD-r²SCAN": 1.02, "HISS": 0.84, "r²SCAN": 0.48}, "barrier_rests_on_an_extended_curve_in": "HSE06 and r²SCAN", "Marcus's_barrier_eV": {"HSE06": 0.52, "DD-r²SCAN": 0.32, "r²SCAN": 0.49}, "absorbed_light_that_frees_the_carrier_eV": {"HSE06": 4.22, "DD-r²SCAN": 4.96, "HISS": 5.03, "r²SCAN": 4.02}, "direct_multiphonon_cross_section_at_300_K_cm²": {"HSE06": 6.6e-21, "DD-r²SCAN": 5.3e-17, "HISS": 3.4e-18, "r²SCAN": 5.2e-21}, "its_range_among_the_hybrids_in_decades": 3.9, "in_HSE06": {"coupling_eV_per_u½Å": 0.13, "coupling_taken_at": "Mg_Al–H_i(-1)", "Sommerfeld_factor_at_300_K": 1.0, "coefficient_at_300_K_cm³_per_s": 1.4e-13, "cross_section_cm²": {"150 K": 4.1e-21, "450 K": 7.1e-20}, "its_activation_energy_near_300_K_eV": 0.1}}, "hole_capture": {"reaction": "Mg_Al–H_i(-1) + h⁺ → Mg_Al–H_i(0)", "centre": "attractive", "energy_released_eV": {"HSE06": 5.14, "DD-r²SCAN": 5.63, "HISS": 5.78, "r²SCAN": 4.42}, "barrier_on_the_curves_eV": {"DD-r²SCAN": "not found, as the level stops moving"}, "Marcus's_barrier_eV": {"HSE06": 0.41, "DD-r²SCAN": 0.6, "r²SCAN": 0.22}, "emitted_light_eV": {"HSE06": 1.37, "DD-r²SCAN": 1.69, "HISS": 1.58, "r²SCAN": 0.89}, "its_width_at_0_K_eV": {"HSE06": 0.9, "DD-r²SCAN": 0.93, "HISS": 1.02}, "doubts_on_the_cross_section": "An attractive centre often captures much faster through its hydrogen-like states.", "direct_multiphonon_cross_section_at_300_K_cm²": {"HSE06": 1e-17, "HISS": 4.5e-18, "r²SCAN": 1.9e-16}, "its_range_among_the_hybrids_in_decades": 0.3, "in_HSE06": {"coupling_eV_per_u½Å": 0.046, "coupling_taken_at": "Mg_Al–H_i(-1)", "Sommerfeld_factor_at_300_K": 16.0, "coefficient_at_300_K_cm³_per_s": 9.5e-11, "cross_section_cm²": {"150 K": 1.4e-17, "450 K": 1.4e-17}, "its_activation_energy_near_300_K_eV": 0.01}}, "agreement_between_methods": {"the_level_lies": {"in the gap's upper half": "HSE06, DD-r²SCAN, HISS and r²SCAN"}, "the_lower_barrier_on_the_curves_is": {"the hole's": "HSE06 and r²SCAN", "the electron's": "HISS"}, "the_electron's_capture_is": {"not inverted": "HSE06, DD-r²SCAN, HISS and r²SCAN"}, "the_hole's_capture_is": {"inverted": "HSE06, DD-r²SCAN, HISS and r²SCAN"}, "range_of_λ_among_the_hybrids_as_percent_of_its_mean": 5}, "atoms_in_HSE06": {"orbital_that_takes_the_carrier": "By Löwdin's projections at x = 0.43 and one k-point, which can make like atoms differ, it has 31% on H1 (mostly s), 22% on N1 (mostly p) and 5% on Al5 (mostly p), and 3% on the half of the atoms that is furthest from the defect.", "bonds_and_near_distances_that_change_most_Å_from_0_to_-1": ["N1–H1 1.029 → 1.844", "Al3–H1 2.063 → 1.891", "N1–Mg1 2.142 → 2.036", "N1–Al1 1.946 → 1.859", "Al2–N1 1.945 → 1.859", "Al3–N1 1.963 → 1.891"], "columns": "atom | place at x = 0, in Å from the defect's middle | move to x = 1, in Å | moments at x = 0 and 1, in μB | Bader charges likewise", "nearest_atoms": ["Mg1 | 1.31 0.75 0.48 | 0.02 0.01 0.02 | 0.00 0.02 | 1.70 1.68", "H1 | -1.31 -0.75 -0.48 | -0.39 -0.23 -0.61 | 0.00 0.28 | 0.35 -0.26", "N1 | -0.46 -0.27 -0.18 | 0.10 0.06 0.07 | 0.00 0.18 | -2.10 -2.32", "Al1 | -1.87 0.84 0.57 | 0.06 -0.08 -0.05 | 0.00 0.02 | 2.48 2.48", "Al2 | -0.20 -2.04 0.57 | -0.04 0.09 -0.04 | 0.00 0.02 | 2.48 2.48", "N2 | 2.96 -0.21 -0.12 | 0.02 0.00 0.00 | 0.00 0.00 | -2.46 -2.47", "N3 | 1.30 2.67 -0.12 | 0.02 0.02 0.00 | 0.00 0.00 | -2.46 -2.46", "N4 | 1.29 0.74 2.52 | 0.02 0.01 0.03 | 0.00 0.01 | -2.46 -2.46", "Al3 | -0.22 -0.13 -2.12 | -0.04 -0.02 0.13 | 0.00 0.05 | 2.48 2.48", "N5 | -3.34 -0.13 -0.08 | -0.04 0.01 0.03 | 0.00 0.04 | -2.47 -2.46", "N6 | -1.79 -2.83 -0.08 | -0.02 -0.04 0.03 | 0.00 0.04 | -2.47 -2.46", "Al4 | -3.35 -0.13 -1.99 | 0.04 -0.02 0.03 | 0.00 0.06 | 2.48 2.48", "Al5 | -1.79 -2.84 -2.00 | 0.00 0.05 0.03 | 0.00 0.06 | 2.48 2.48", "N7 | -3.34 -1.93 -2.56 | -0.03 -0.02 -0.03 | 0.00 0.05 | -2.48 -2.47"]}, "curves_in_HSE06": {"columns": "x | Q in u½Å | the cell's energy in eV above its own minimum, of Mg_Al–H_i(0) | of Mg_Al–H_i(-1). Brackets mark a point that the curve leaves out, as one charge's electrons are changing their state there or before it, and a dash one that wasn't obtained.", "points": ["-0.38 | -0.62 | 2.630 | (3.862)", "-0.29 | -0.48 | 1.433 | (2.666)", "-0.20 | -0.33 | 0.630 | (1.864)", "-0.13 | -0.21 | 0.218 | (1.450)", "0.00 | 0.00 | 0.000 | (1.215)", "0.14 | 0.23 | 0.199 | (1.149)", "0.29 | 0.47 | 0.663 | 0.903", "0.43 | 0.70 | 1.251 | 0.610", "0.57 | 0.93 | 1.875 | 0.347", "0.71 | 1.17 | 2.486 | 0.152", "0.86 | 1.40 | 3.055 | 0.037", "1.00 | 1.63 | 3.571 | 0.000", "1.28 | 2.08 | 4.418 | 0.123", "1.62 | 2.65 | 5.295 | 0.577", "1.98 | 3.23 | 6.194 | 1.418", "2.33 | 3.80 | (7.064) | 2.592"]}, "host_crystal": {"primitive_cell_Å": ["3.1071 0.0000 0.0000", "-1.5536 2.6908 0.0000", "0.0000 0.0000 4.9789"], "supercell_matrix": [[-4, 0, 0], [1, -2, 2], [2, 5, 0]], "nearest_image_Å": 12.4, "means_over_directions_in_r²SCAN": {"optical_permittivity": 4.24, "static_permittivity": 8.23, "mean_longitudinal_optical_phonon_meV": 113}, "masses_of_one_band_and_valley_in_HSE06": {"electron": {"density_of_states": 0.3, "harmonic_mean": 0.3}, "hole": {"density_of_states": 1.6, "harmonic_mean": 0.64}}}, "notes_on_the_results": {"notes_with_values_in_HSE06_unless_they_name_another_method": ["This Mg_Al–H_i(-1) lies 0.04 eV above the lowest that was found at that charge. The level between the two charges' lowest states is at 5.10 eV from the valence band's edge.", "Mg_Al–H_i(-1) is never the lowest charge (a negative U), by at least 1.11 eV: 0 and -2 are equal at 3.99 eV from the valence band's edge.", "When the lowest Mg_Al–H_i(-1) was given a hole, it relaxed to a state 0.21 eV above the lowest Mg_Al–H_i(0).", "In HSE06, DD-r²SCAN, HISS and r²SCAN an atom moves by over 0.6 Å, so one straight vibration describes the change only roughly.", "In DD-r²SCAN the level stops moving along the line before it reaches the valence band. An excited state, which an extended curve may follow, or other motions could still take it there, so this doesn't show that holes are captured slowly."]}, "run_times": ["HSE06 relaxation and search for lower electronic states in our DFT code, 4 runs (161 atoms): 16 to 25 s each on one H100.", "HSE06 in our DFT code: both charges' relaxations, the points of both curves, and the searches for lower electronic states (161 atoms): 135 s on one H100.", "HSE06 relaxation of the perfect supercell, and band edges in the primitive cell, in our DFT code (160 atoms): 16 s on one H200.", "HSE06 electron–phonon couplings with the band edges in our DFT code (161 atoms): 61 s on one H100.", "DD-r²SCAN in our DFT code: both charges' relaxations, the points of both curves, and the searches for lower electronic states (161 atoms): 167 s on one H100.", "DD-r²SCAN relaxation of the perfect supercell, and band edges in the primitive cell, in our DFT code (160 atoms): 17 s on one H200.", "HISS in our DFT code: both charges' relaxations, the points of both curves, and the searches for lower electronic states (161 atoms): 222 s on one H100.", "HISS relaxation of the perfect supercell, and band edges in the primitive cell, in our DFT code (160 atoms): 34 s on one H200.", "r²SCAN in our DFT code: both charges' relaxations, the points of both curves, and the searches for lower electronic states (161 atoms): 590 s on 32 vCPUs (AMD EPYC 9755).", "r²SCAN relaxation of the perfect supercell, and band edges in the primitive cell, in our DFT code (160 atoms): 12 s on one H200."]}